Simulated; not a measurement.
{"material": "amorphous SiO₂/largely crystalline HfO₂ with an oxide layer of Ba, at 3.6×10¹⁴ cations/cm²", "family": "thinner and thicker dipole layers between amorphous silica and largely crystalline hafnia", "design": {"dopant": "Ba", "codopant": null, "share": 50, "cations": 4}, "added_cations_1e14_per_cm2": {"Ba": 3.63}, "method": "Learned potentials made this structure. NEP89 quenched the two films, and PET-MAD relaxed them, and then, with every mass set to 25 u, melted the middle of the stack at 5000 K, held it at 3200 K for 4.5 ps, cooled it to 1400 K in 9 ps and then to 100 K, and relaxed it. r²SCAN at 500 eV (PAW, Γ point, dipole correction) then relaxed it for up to 12 steps, towards 0.12 eV/Å. Atoms tagged 0 stayed where the potentials put them, and those tagged 2 moved as one body. The undoped stacks' and crystalline oxides' values were calculated beforehand in the DFT code, with the same PAW files. A threshold shift is the vacuum step of a blank, which is the same stack with a layer of HfO₂, less this stack's. The blank's layer has as many cations as this one. What HSE06 adds to the blank is taken from a blank with eight. No cell was tested for whether bonds still join the silica to the hafnia.", "check_against_measurements": "At this dose the method failed its check. With La, Al and Y, mean shifts from the blank were 0.165 V off, where predicting no shift gives 0.166, though the three came out in the measured order. From the stack with no layer, which wasn't the check's zero, they were 0.05 V off. The measured values were interpolated or scaled from other doses, and the other elements and quantities are unchecked at this one. No measured shift was compared for Ba.", "limits": "There is no silicon channel, gate metal or fixed charge, and the layer was put at the interface by hand. The potentials have no explicit long-range electrostatics. PET-MAD's energies favour large dipoles more than r²SCAN's do, so it probably exaggerates differences between layers. The slab's free faces can set its gap. The melt's height is fixed by an assumed volume for each oxide, which the added thickness mostly repeats.", "note": "This is one small glass. Its step scatters from glass to glass by 0.6 to 1.2 V, depending on the layer, so only the mean of many is a prediction. A state's shares are as the DFT code divides it among the atoms, and another division would give other shares.", "zero_of_the_shifts": "The blank only adds HfO₂ to HfO₂, which should shift nothing, yet its vacuum step lies 0.21 ± 0.05 V from that of the stack with no layer, for an unknown cause. So the zero of these shifts is unsure by about that much, and those from the blank were mostly more negative than the measured ones.", "threshold_shift_of_all_cells_V": {"mean": -0.871, "standard_error": 0.087, "cells": 127, "mean_from_the_stack_with_no_layer": -0.658}, "r2SCAN": {"vacuum_step_hafnia_less_silica_eV": -1.155, "slab_gap_eV": 3.677, "highest_filled_state_shares": {"O": 0.95, "Si": 0.02, "Hf": 0.0, "Ba": 0.02}, "lowest_empty_state_shares": {"O": 0.39, "Si": 0.0, "Hf": 0.61, "Ba": 0.0}, "threshold_shift_V": -0.116, "largest_force_left_eV_per_angstrom": 0.078, "dopants": {"Ba": {"effective_coordination_number": 5.77, "oxygen_bond_angstrom": 2.696, "share_of_its_oxygens_on_Si": 0.71, "share_of_its_oxygens_on_Hf": 0.67}}, "Si_O_Si_bridges": 40, "oxygens_on_one_Si": 16, "O_O_bonds": 0}, "structure_from_the_learned_potentials": {"cell_angstrom": [10.5, 10.5, 28.0], "elements": "O Si O O O Si Si Si Si O O Si O O O O Si O O O O O O Si O Si O O O O O Si O O O O Si O O Si O O Si O Si Si O O O Si Si Si Si O Si Si O Si O O O Si Si O O O O O O O O O O Hf O O O Hf Hf Hf O O O Hf O O O O Hf Hf Hf Hf O Hf Hf O O O O O Hf Hf O O O Hf Hf Hf O O O O O O O Hf O O O O O O O Hf O O Hf Hf Hf O O Hf O O O O Hf O O O O O O Hf Ba Ba O O O Ba Ba O", "tags": "10011101111111000001100011010111011110101011100001010001110100000111000122221112212121111111212211222121222122221112111221121212211122112211221211111111", "positions_angstrom": [[5.06, 0.66, 11.534], [4.524, 10.298, 5.789], [1.972, 4.996, 6.335], [3.246, 0.161, 9.702], [0.568, 4.449, 9.712], [3.509, 3.253, 12.96], [3.104, 3.962, 6.906], [9.421, 4.143, 9.964], [5.514, 7.8, 13.158], [9.71, 6.636, 10.62], [9.355, 7.656, 13.406], [0.949, 9.955, 12.357], [2.972, 2.25, 11.748], [5.526, 5.604, 10.373], [4.598, 0.019, 7.427], [3.506, 0.895, 5.126], [0.924, 6.164, 6.801], [7.426, 4.479, 6.182], [9.435, 8.549, 8.499], [9.559, 2.71, 10.668], [6.413, 9.007, 12.537], [1.912, 10.171, 6.731], [0.801, 6.593, 8.37], [9.848, 1.529, 6.134], [7.726, 1.119, 11.962], [9.607, 7.796, 11.837], [3.828, 8.836, 5.565], [8.352, 8.463, 10.941], [4.62, 3.964, 6.238], [2.301, 3.8, 14.017], [2.73, 5.994, 10.421], [8.732, 7.541, 9.58], [3.237, 8.404, 8.084], [4.623, 2.571, 13.857], [6.315, 6.508, 13.576], [3.454, 5.59, 15.755], [3.498, 0.741, 11.223], [7.57, 10.186, 7.383], [7.598, 2.249, 15.219], [2.565, 8.672, 6.609], [8.711, 0.018, 14.555], [9.697, 3.078, 6.54], [8.987, 1.61, 14.691], [4.343, 7.269, 11.994], [4.186, 5.872, 11.195], [2.15, 1.126, 6.009], [9.974, 0.565, 7.447], [9.91, 5.659, 6.417], [6.497, 2.114, 6.77], [1.845, 5.384, 9.21], [7.138, 0.727, 6.199], [9.242, 1.611, 11.819], [8.919, 4.444, 6.888], [8.658, 4.427, 8.507], [4.135, 9.626, 8.712], [6.839, 5.2, 9.506], [5.465, 9.251, 9.552], [2.327, 4.399, 15.576], [6.092, 4.233, 8.385], [2.524, 10.274, 12.172], [2.488, 2.455, 6.905], [8.942, 10.105, 8.265], [6.124, 3.7, 6.841], [1.508, 7.546, 6.127], [8.492, 1.073, 5.354], [7.51, 6.653, 9.014], [8.385, 0.166, 9.664], [7.931, 4.63, 10.669], [3.309, 4.565, 8.371], [6.03, 0.002, 5.253], [0.724, 1.404, 5.277], [4.02, 4.655, 12.267], [3.604, 2.661, 21.056], [5.354, 3.778, 21.337], [0.107, 5.188, 20.855], [5.347, 5.149, 22.806], [0.232, 9.751, 16.938], [6.874, 0.935, 18.86], [1.429, 8.069, 17.523], [7.106, 1.195, 22.447], [7.104, 10.438, 20.865], [9.51, 2.317, 13.306], [1.853, 10.398, 22.819], [8.506, 3.039, 16.998], [7.101, 7.912, 21.048], [4.948, 1.42, 19.214], [0.572, 8.517, 11.673], [10.31, 6.902, 18.164], [0.068, 0.248, 18.749], [3.703, 10.092, 18.59], [4.243, 6.067, 17.591], [0.726, 5.236, 18.891], [3.592, 5.189, 20.855], [3.469, 2.591, 18.342], [8.857, 3.776, 21.34], [8.85, 5.151, 22.807], [4.529, 4.321, 18.365], [2.341, 6.348, 18.335], [8.859, 10.399, 22.817], [5.354, 10.399, 22.82], [5.351, 9.029, 21.347], [7.267, 8.45, 17.991], [3.601, 10.437, 20.863], [3.339, 8.549, 17.221], [0.106, 2.662, 21.058], [3.597, 6.44, 22.441], [1.854, 3.779, 21.344], [9.681, 8.877, 15.088], [0.106, 10.439, 20.859], [0.1, 7.913, 21.051], [5.358, 2.342, 22.866], [1.846, 7.592, 22.87], [1.723, 9.17, 19.214], [8.766, 9.213, 19.188], [3.895, 0.829, 17.048], [3.605, 1.192, 22.447], [8.304, 4.732, 15.821], [5.51, 9.275, 19.189], [5.983, 6.943, 17.772], [1.857, 2.341, 22.874], [5.352, 7.589, 22.869], [9.035, 1.509, 18.607], [9.624, 4.443, 18.039], [7.099, 6.442, 22.436], [0.788, 9.696, 13.955], [7.097, 5.188, 20.851], [6.729, 10.124, 10.915], [8.852, 9.03, 21.343], [0.106, 1.19, 22.447], [6.942, 10.238, 17.242], [2.704, 3.199, 16.565], [9.639, 5.995, 16.424], [7.108, 2.663, 21.053], [8.847, 7.592, 22.868], [8.458, 7.8, 16.352], [1.9, 3.706, 19.254], [1.85, 9.03, 21.344], [3.599, 7.912, 21.057], [10.0, 1.978, 15.909], [4.568, 8.5, 14.275], [1.851, 5.15, 22.817], [8.855, 2.342, 22.874], [6.861, 2.672, 17.933], [0.1, 6.444, 22.44], [1.981, 1.049, 15.412], [2.453, 7.334, 13.845], [1.88, 1.135, 18.619], [0.856, 4.951, 15.98], [0.571, 7.48, 15.69], [5.784, 0.317, 14.694], [6.878, 4.201, 13.476], [10.452, 0.528, 11.725]]}, "structure_after_r2SCAN": {"cell_angstrom": [10.5, 10.5, 28.0], "elements": "O Si O O O Si Si Si Si O O Si O O O O Si O O O O O O Si O Si O O O O O Si O O O O Si O O Si O O Si O Si Si O O O Si Si Si Si O Si Si O Si O O O Si Si O O O O O O O O O O Hf O O O Hf Hf Hf O O O Hf O O O O Hf Hf Hf Hf O Hf Hf O O O O O Hf Hf O O O Hf Hf Hf O O O O O O O Hf O O O O O O O Hf O O Hf Hf Hf O O Hf O O O O Hf O O O O O O Hf Ba Ba O O O Ba Ba O", "tags": "10011101111111000001100011010111011110101011100001010001110100000111000122221112212121111111212211222121222122221112111221121212211122112211221211111111", "positions_angstrom": [[5.024, 0.648, 11.501], [4.524, 10.298, 5.789], [1.972, 4.996, 6.335], [3.226, 0.161, 9.656], [0.589, 4.428, 9.691], [3.38, 3.249, 12.873], [3.104, 3.962, 6.906], [9.44, 4.136, 9.947], [5.506, 7.739, 13.084], [9.66, 6.532, 10.471], [9.388, 7.408, 13.248], [0.923, 9.818, 12.189], [2.909, 2.25, 11.633], [5.533, 5.515, 10.397], [4.598, 0.019, 7.427], [3.506, 0.895, 5.126], [0.924, 6.164, 6.801], [7.426, 4.479, 6.182], [9.435, 8.549, 8.499], [9.582, 2.67, 10.582], [6.398, 8.981, 12.506], [1.912, 10.171, 6.731], [0.801, 6.593, 8.37], [9.848, 1.529, 6.134], [7.703, 1.14, 11.889], [9.622, 7.661, 11.707], [3.828, 8.836, 5.565], [8.35, 8.398, 10.89], [4.62, 3.964, 6.238], [2.115, 3.771, 13.881], [2.72, 6.021, 10.377], [8.684, 7.51, 9.505], [3.237, 8.404, 8.084], [4.48, 2.558, 13.771], [6.311, 6.434, 13.439], [3.312, 5.422, 15.658], [3.462, 0.74, 11.173], [7.57, 10.186, 7.383], [7.557, 2.039, 14.922], [2.565, 8.672, 6.609], [8.676, -0.212, 14.313], [9.697, 3.078, 6.54], [8.952, 1.376, 14.472], [4.356, 7.28, 11.883], [4.173, 5.861, 11.145], [2.15, 1.126, 6.009], [9.974, 0.565, 7.447], [9.91, 5.659, 6.417], [6.497, 2.114, 6.77], [1.847, 5.378, 9.184], [7.138, 0.727, 6.199], [9.256, 1.504, 11.663], [8.919, 4.444, 6.888], [8.658, 4.427, 8.507], [4.135, 9.626, 8.712], [6.842, 5.171, 9.504], [5.462, 9.239, 9.543], [2.227, 4.208, 15.489], [6.092, 4.233, 8.385], [2.482, 10.259, 12.105], [2.488, 2.455, 6.905], [8.942, 10.105, 8.265], [6.124, 3.7, 6.841], [1.508, 7.546, 6.127], [8.492, 1.073, 5.354], [7.449, 6.635, 8.96], [8.378, 0.163, 9.66], [7.935, 4.589, 10.656], [3.309, 4.565, 8.371], [6.03, 0.002, 5.253], [0.724, 1.404, 5.277], [3.901, 4.676, 12.236], [3.52, 2.366, 20.735], [5.27, 3.483, 21.016], [0.023, 4.893, 20.534], [5.264, 4.854, 22.485], [0.163, 9.453, 16.653], [6.802, 0.682, 18.576], [1.349, 7.732, 17.304], [7.023, 0.9, 22.125], [7.021, 10.144, 20.544], [9.638, 2.096, 13.174], [1.769, 10.104, 22.497], [8.402, 2.803, 16.759], [7.018, 7.617, 20.726], [4.864, 1.108, 18.925], [0.585, 8.38, 11.484], [10.219, 6.636, 17.952], [-0.026, -0.009, 18.447], [3.612, 9.798, 18.297], [4.149, 5.851, 17.481], [0.603, 4.871, 18.513], [3.508, 4.894, 20.534], [3.408, 2.319, 18.087], [8.774, 3.482, 21.019], [8.767, 4.857, 22.486], [4.444, 4.05, 18.16], [2.222, 6.082, 18.218], [8.776, 10.104, 22.496], [5.271, 10.105, 22.499], [5.268, 8.735, 21.026], [7.154, 8.181, 17.762], [3.517, 10.142, 20.542], [3.292, 8.153, 17.029], [0.023, 2.367, 20.736], [3.514, 6.145, 22.12], [1.771, 3.484, 21.022], [9.632, 8.671, 14.918], [0.022, 10.145, 20.538], [0.016, 7.619, 20.729], [5.274, 2.047, 22.545], [1.763, 7.297, 22.549], [1.625, 8.924, 18.907], [8.697, 8.95, 18.881], [3.809, 0.506, 16.752], [3.522, 0.898, 22.125], [8.271, 4.468, 15.509], [5.411, 8.96, 18.888], [5.942, 6.615, 17.562], [1.773, 2.047, 22.553], [5.268, 7.295, 22.547], [8.928, 1.267, 18.369], [9.295, 4.251, 17.891], [7.015, 6.148, 22.115], [0.736, 9.477, 13.77], [7.013, 4.893, 20.53], [6.705, 10.108, 10.914], [8.768, 8.735, 21.022], [0.022, 0.896, 22.126], [6.86, 9.967, 16.981], [2.734, 2.925, 16.289], [9.466, 5.803, 16.223], [7.024, 2.368, 20.732], [8.764, 7.297, 22.546], [8.355, 7.57, 16.121], [1.808, 3.387, 18.941], [1.766, 8.735, 21.023], [3.516, 7.618, 20.735], [9.908, 1.701, 15.758], [4.525, 8.384, 14.196], [1.767, 4.855, 22.496], [8.772, 2.048, 22.552], [6.713, 2.363, 17.564], [0.016, 6.149, 22.119], [1.878, 0.859, 15.161], [2.443, 7.156, 13.701], [1.78, 0.861, 18.286], [0.788, 4.63, 16.162], [0.472, 7.136, 15.459], [5.648, 0.253, 14.62], [6.78, 4.06, 13.299], [10.416, 0.362, 11.518]]}, "run_times": ["melt and quench of 2 cells with the learned potential PET-MAD, 64 runs (152 atoms): 2,449 to 5,325 s each on 4 vCPUs (AMD EPYC, Intel Xeon).", "r²SCAN relaxation, 127 runs (152 atoms): 85 to 1,193 s each on 16 vCPUs (AMD EPYC, Intel Xeon).", "HSE06 single point, 4 runs (152 atoms): 328 to 542 s each on 16 vCPUs (AMD EPYC)."]}